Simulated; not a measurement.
{"material": "amorphous SiO₂/largely crystalline HfO₂ with an oxide layer of 75% P and 25% Ge", "family": "dipole layers between amorphous silica and largely crystalline hafnia", "design": {"dopant": "P", "codopant": "Ge", "share": 25}, "added_cations_1e14_per_cm2": {"Ge": 1.81, "P": 5.44}, "method": "Learned potentials made this structure. NEP89 quenched the two films, and PET-MAD relaxed them, and then, with every mass set to 25 u, melted the middle of the stack at 5000 K, held it at 3200 K for 4.5 ps, cooled it to 1400 K in 9 ps and then to 100 K, and relaxed it. r²SCAN at 500 eV (PAW, Γ point, dipole correction) then relaxed it for up to 12 steps, towards 0.12 eV/Å. Atoms tagged 0 stayed where the potentials put them, and those tagged 2 moved as one body. The undoped stacks' and crystalline oxides' values were calculated beforehand in the DFT code, with the same PAW files. A threshold shift is the vacuum step of a blank, which is the same stack with a layer of HfO₂, less this stack's. In trials with P alone, no chain of bonds joined the silica to the hafnia in 3 of 16 cells. The shift of such a cell is that of two separate faces with the oxide between them, and not of a bonded gate stack.", "check_against_measurements": "This method missed its check: for six elements, differences between mean shifts were 0.32 V off, where 0.25 was allowed and predicting no change gives 0.44. That supports a large change's direction, and not its size. The other quantities are unchecked. No measured shift was compared for Ge. No measured shift was compared for P.", "limits": "There is no silicon channel, gate metal or fixed charge, and the layer was put at the interface by hand. The potentials have no explicit long-range electrostatics. PET-MAD's energies favour large dipoles more than r²SCAN's do, so it probably exaggerates differences between layers. The slab's free faces can set its gap. The melt's height is fixed by an assumed volume for each oxide, which the added thickness mostly repeats.", "note": "This is one small glass. Its step scatters from glass to glass by 0.6 to 1.2 V, depending on the layer, so only the mean of many is a prediction. A state's shares are as the DFT code divides it among the atoms, and another division would give other shares.", "zero_of_the_shifts": "The blank only adds HfO₂ to HfO₂, which should shift nothing, yet its vacuum step lies 0.26 ± 0.05 V from that of the stack with no layer, for an unknown cause. So the zero of these shifts is unsure by about that much, and those from the blank were mostly more negative than the measured ones. This layer's mean shift is negative from the blank and positive from the stack with no layer, so the calculation doesn't show which way it moves a threshold.", "threshold_shift_of_all_cells_V": {"mean": -0.185, "standard_error": 0.107, "cells": 119, "mean_from_the_stack_with_no_layer": 0.08}, "r2SCAN": {"vacuum_step_hafnia_less_silica_eV": -0.24, "slab_gap_eV": 3.817, "highest_filled_state_shares": {"O": 0.95, "Si": 0.0, "Hf": 0.05, "P": 0.0, "Ge": 0.0}, "lowest_empty_state_shares": {"O": 0.61, "Si": 0.09, "Hf": 0.07, "P": 0.01, "Ge": 0.22}, "threshold_shift_V": -1.551, "largest_force_left_eV_per_angstrom": 0.118, "dopants": {"Ge": {"effective_coordination_number": 3.97, "oxygen_bond_angstrom": 1.734, "share_of_its_oxygens_on_Si": 0.57, "share_of_its_oxygens_on_Hf": 0.14}, "P": {"effective_coordination_number": 3.94, "oxygen_bond_angstrom": 1.533, "share_of_its_oxygens_on_Si": 0.18, "share_of_its_oxygens_on_Hf": 0.68}}, "Si_O_Si_bridges": 44, "oxygens_on_one_Si": 9, "O_O_bonds": 0}, "structure_from_the_learned_potentials": {"cell_angstrom": [10.5, 10.5, 30.0], "elements": "O O Si O Si O Si O O O O Si O Si O O Si O O O O O O Si O O O O Si O O O Si Si Si O O Si O O Si O Si O O Si Si O O Si O Si Si O Si Si O O O O O O O O O O O Si O O Si Si Hf O O Hf O Hf Hf O O O O O O Hf O Hf O O O O O Hf Hf O Hf Hf O O Hf Hf O O Hf Hf Hf O O Hf O Hf O O O O O O Hf Hf O O O Hf O Hf O O O O O O O O O O O O Hf O O O Hf Hf O O P O O O O O P P O O O O O O O O P O P O Ge O O Ge P", "tags": "111000110001001010101111110011110111101001001100010100001011100110110101222222112212222211212222122111211211212111222212121211211121111121121121111111111111111111111111111", "positions_angstrom": [[6.846, 2.606, 10.195], [3.162, 5.79, 10.116], [8.455, 5.957, 10.284], [10.055, 2.446, 8.99], [4.059, 4.326, 6.04], [10.076, 6.903, 7.832], [2.33, 6.956, 10.834], [7.453, 0.706, 11.939], [9.13, 8.247, 5.953], [6.52, 6.773, 7.795], [8.006, 0.011, 5.885], [4.558, 8.951, 10.652], [5.602, 4.932, 5.974], [1.937, 6.441, 5.732], [1.263, 7.5, 9.758], [5.473, 0.71, 6.622], [8.451, 7.166, 13.057], [7.048, 4.171, 8.027], [9.878, 7.642, 13.685], [9.766, 10.467, 7.738], [9.37, 0.256, 10.156], [5.626, 7.997, 9.947], [3.959, 9.91, 9.502], [3.031, 0.738, 9.514], [4.711, 3.905, 9.594], [9.639, 5.018, 9.631], [3.003, 5.303, 5.194], [2.064, 6.485, 7.357], [0.255, 0.094, 11.001], [8.367, 3.057, 12.254], [1.726, 3.873, 9.315], [1.436, 6.73, 12.181], [3.913, 1.186, 6.467], [0.708, 8.023, 12.869], [6.345, 3.977, 9.5], [5.489, 3.529, 17.296], [3.376, 8.082, 11.306], [9.46, 9.825, 6.248], [3.374, 5.308, 16.737], [7.665, 1.368, 8.08], [1.809, 9.397, 5.99], [8.147, 7.434, 9.613], [6.841, 5.403, 6.972], [6.835, 9.361, 7.999], [0.461, 9.151, 11.749], [0.143, 3.714, 9.827], [6.793, 7.977, 8.854], [0.389, 10.054, 5.464], [3.007, 0.001, 5.757], [4.059, 1.889, 12.407], [3.948, 2.685, 5.748], [3.241, 4.5, 9.109], [1.074, 7.456, 8.193], [0.328, 6.162, 5.427], [9.141, 1.09, 8.754], [9.542, 6.713, 6.305], [3.955, 0.857, 13.661], [3.537, 4.511, 7.521], [3.622, 1.557, 10.865], [5.568, 2.525, 12.456], [7.003, 5.198, 10.351], [3.166, 1.264, 7.912], [1.465, 8.93, 7.552], [0.16, 3.403, 11.384], [5.218, 9.76, 11.87], [2.218, 7.992, 5.228], [0.151, 1.096, 12.248], [7.051, 2.256, 11.757], [8.254, 5.712, 6.192], [1.508, 0.395, 9.976], [6.946, 0.243, 7.128], [9.917, 2.515, 12.609], [9.811, 8.858, 24.369], [2.808, 2.361, 22.8], [8.056, 4.765, 24.795], [8.06, 0.951, 23.28], [9.806, 2.363, 22.797], [4.558, 0.951, 23.283], [7.168, 2.702, 17.938], [6.599, 9.164, 20.434], [2.808, 7.609, 22.783], [1.059, 10.003, 24.801], [8.243, 1.095, 21.17], [8.062, 10.007, 24.801], [9.81, 5.082, 22.981], [6.31, 8.86, 24.373], [6.308, 10.336, 22.991], [1.061, 6.197, 23.263], [9.794, 9.17, 20.039], [6.3, 1.228, 18.8], [4.556, 10.006, 24.806], [1.795, 8.502, 19.244], [9.814, 7.609, 22.781], [2.81, 3.614, 24.381], [6.309, 3.618, 24.376], [8.057, 2.321, 24.752], [3.018, 2.028, 20.575], [9.808, 3.615, 24.379], [9.811, 10.336, 22.985], [6.028, 6.649, 16.579], [0.798, 10.327, 19.49], [4.06, 4.215, 18.505], [4.561, 2.319, 24.757], [4.378, 0.011, 16.589], [6.423, 0.541, 20.595], [1.06, 0.95, 23.279], [1.116, 2.119, 17.292], [1.032, 6.66, 21.223], [1.059, 7.561, 24.739], [9.745, 7.325, 20.578], [1.06, 4.759, 24.797], [6.725, 5.131, 15.346], [1.454, 0.127, 17.522], [8.259, 3.288, 19.486], [6.309, 5.082, 22.975], [8.062, 7.567, 24.734], [6.305, 2.362, 22.796], [2.811, 5.079, 22.983], [2.824, 7.225, 20.453], [8.06, 6.2, 23.261], [1.014, 1.193, 21.089], [4.561, 4.764, 24.797], [7.998, 6.488, 21.124], [2.809, 8.858, 24.371], [9.969, 2.64, 16.212], [9.664, 2.477, 20.576], [1.055, 2.316, 24.754], [4.529, 6.421, 21.177], [10.312, 6.062, 19.051], [0.63, 3.974, 20.273], [6.311, 7.612, 22.782], [4.244, 3.558, 20.307], [5.719, 5.669, 18.916], [2.337, 5.531, 19.246], [7.963, 3.621, 15.025], [0.454, 3.27, 13.745], [4.563, 7.566, 24.734], [2.726, 2.645, 18.48], [6.217, 7.29, 20.464], [2.809, 10.334, 22.987], [7.564, 6.365, 14.13], [4.323, 8.154, 19.237], [4.56, 6.198, 23.262], [3.322, 9.475, 18.065], [6.425, 10.263, 14.426], [2.845, 2.922, 12.949], [6.75, 6.199, 17.871], [2.24, 4.571, 14.637], [2.918, 0.25, 19.568], [4.59, 0.998, 21.235], [10.324, 1.569, 18.86], [7.635, 5.045, 17.284], [2.899, 8.139, 14.957], [0.847, 4.94, 19.073], [4.791, 4.765, 14.686], [4.159, 8.814, 14.44], [3.225, 6.658, 14.568], [2.101, 2.209, 15.354], [7.66, 8.467, 12.519], [2.649, 8.262, 16.417], [7.785, 1.575, 16.334], [1.712, 8.566, 14.08], [8.74, 2.314, 15.378], [7.474, 7.28, 18.638], [3.486, 5.278, 15.263], [9.121, 1.618, 14.088], [6.724, 9.881, 12.742], [0.791, 4.184, 17.767], [8.879, 6.247, 11.812], [4.756, 10.436, 14.925], [1.898, 3.107, 14.163]]}, "structure_after_r2SCAN": {"cell_angstrom": [10.5, 10.5, 30.0], "elements": "O O Si O Si O Si O O O O Si O Si O O Si O O O O O O Si O O O O Si O O O Si Si Si O O Si O O Si O Si O O Si Si O O Si O Si Si O Si Si O O O O O O O O O O O Si O O Si Si Hf O O Hf O Hf Hf O O O O O O Hf O Hf O O O O O Hf Hf O Hf Hf O O Hf Hf O O Hf Hf Hf O O Hf O Hf O O O O O O Hf Hf O O O Hf O Hf O O O O O O O O O O O O Hf O O O Hf Hf O O P O O O O O P P O O O O O O O O P O P O Ge O O Ge P", "tags": "111000110001001010101111110011110111101001001100010100001011100110110101222222112212222211212222122111211211212111222212121211211121111121121121111111111111111111111111111", "positions_angstrom": [[6.922, 2.675, 10.18], [3.136, 5.804, 10.144], [8.481, 6.003, 10.272], [10.055, 2.446, 8.99], [4.059, 4.326, 6.04], [10.076, 6.903, 7.832], [2.336, 7.004, 10.856], [7.491, 0.824, 11.93], [9.13, 8.247, 5.953], [6.52, 6.773, 7.795], [8.006, 0.011, 5.885], [4.584, 8.993, 10.655], [5.602, 4.932, 5.974], [1.937, 6.441, 5.732], [1.27, 7.514, 9.757], [5.473, 0.71, 6.622], [8.487, 7.241, 13.031], [7.048, 4.171, 8.027], [9.896, 7.726, 13.689], [9.766, 10.467, 7.738], [9.378, 0.271, 10.154], [5.623, 8.014, 9.937], [3.958, 9.959, 9.527], [3.043, 0.791, 9.52], [4.735, 3.976, 9.596], [9.63, 5.037, 9.597], [3.003, 5.303, 5.194], [2.064, 6.485, 7.357], [0.257, 0.174, 11.018], [8.4, 3.178, 12.293], [1.726, 3.898, 9.276], [1.46, 6.834, 12.22], [3.913, 1.186, 6.467], [0.725, 8.133, 12.891], [6.366, 4.032, 9.509], [5.777, 4.119, 17.091], [3.402, 8.122, 11.3], [9.46, 9.825, 6.248], [3.401, 5.531, 16.577], [7.665, 1.368, 8.08], [1.809, 9.397, 5.99], [8.165, 7.469, 9.582], [6.841, 5.403, 6.972], [6.835, 9.361, 7.999], [0.478, 9.23, 11.742], [0.143, 3.739, 9.788], [6.793, 7.977, 8.854], [0.389, 10.054, 5.464], [3.007, 0.001, 5.757], [4.106, 2.112, 12.306], [3.948, 2.685, 5.748], [3.244, 4.533, 9.115], [1.074, 7.456, 8.193], [0.328, 6.162, 5.427], [9.141, 1.09, 8.754], [9.542, 6.713, 6.305], [3.985, 1.1, 13.554], [3.537, 4.511, 7.521], [3.669, 1.69, 10.79], [5.619, 2.722, 12.385], [7.02, 5.262, 10.349], [3.166, 1.264, 7.912], [1.465, 8.93, 7.552], [0.172, 3.448, 11.34], [5.274, 9.825, 11.835], [2.218, 7.992, 5.228], [0.111, 1.173, 12.265], [7.107, 2.375, 11.755], [8.254, 5.712, 6.192], [1.524, 0.484, 10.015], [6.946, 0.243, 7.128], [9.956, 2.632, 12.627], [10.073, 9.484, 24.266], [3.07, 2.987, 22.697], [8.319, 5.391, 24.692], [8.322, 1.576, 23.177], [10.068, 2.989, 22.694], [4.821, 1.576, 23.18], [7.521, 3.3, 17.823], [6.748, 9.822, 20.256], [3.07, 8.234, 22.681], [1.322, 10.628, 24.698], [8.505, 1.714, 21.064], [8.325, 10.633, 24.698], [10.072, 5.707, 22.878], [6.572, 9.485, 24.27], [6.57, 10.961, 22.888], [1.323, 6.822, 23.16], [9.996, 9.749, 19.969], [6.478, 2.02, 18.775], [4.818, 10.632, 24.703], [1.986, 9.049, 19.208], [10.077, 8.235, 22.678], [3.072, 4.24, 24.279], [6.571, 4.243, 24.274], [8.319, 2.947, 24.65], [3.244, 2.589, 20.471], [10.07, 4.241, 24.276], [10.073, 10.961, 22.882], [6.101, 7.024, 16.445], [1.005, 10.89, 19.422], [4.307, 4.742, 18.389], [4.823, 2.945, 24.654], [4.514, 0.438, 16.488], [6.665, 1.196, 20.514], [1.322, 1.576, 23.176], [1.353, 2.64, 17.227], [1.301, 7.197, 21.127], [1.321, 8.186, 24.636], [10.027, 7.905, 20.488], [1.322, 5.385, 24.694], [6.701, 5.327, 15.401], [1.644, 0.644, 17.451], [8.57, 3.905, 19.368], [6.572, 5.708, 22.872], [8.324, 8.192, 24.632], [6.567, 2.987, 22.694], [3.073, 5.705, 22.88], [3.076, 7.77, 20.37], [8.322, 6.825, 23.158], [1.253, 1.784, 20.995], [4.823, 5.389, 24.694], [8.25, 7.141, 20.982], [3.071, 9.483, 24.268], [10.197, 3.11, 16.114], [9.932, 3.078, 20.498], [1.317, 2.942, 24.651], [4.804, 7.038, 21.077], [10.581, 6.624, 18.959], [0.932, 4.542, 20.189], [6.573, 8.238, 22.68], [4.442, 4.142, 20.201], [5.93, 6.19, 18.827], [2.604, 6.084, 19.095], [7.938, 3.751, 15.266], [0.553, 3.455, 13.652], [4.825, 8.191, 24.632], [2.994, 3.165, 18.351], [6.455, 7.928, 20.317], [3.071, 10.959, 22.885], [7.592, 6.402, 14.048], [4.532, 8.666, 19.091], [4.822, 6.824, 23.159], [3.478, 9.972, 17.994], [6.478, 10.47, 14.363], [2.924, 3.197, 12.793], [6.907, 6.735, 17.736], [2.29, 4.93, 14.39], [3.137, 0.786, 19.48], [4.827, 1.605, 21.133], [10.576, 2.143, 18.784], [7.856, 5.606, 17.215], [2.926, 8.46, 14.944], [1.107, 5.494, 18.969], [4.825, 5.052, 14.526], [4.134, 9.165, 14.359], [3.315, 7.0, 14.537], [2.319, 2.617, 15.258], [7.704, 8.559, 12.504], [2.726, 8.646, 16.403], [8.208, 1.747, 16.567], [1.686, 8.772, 14.087], [8.933, 2.549, 15.479], [7.571, 7.9, 18.419], [3.53, 5.574, 15.107], [9.231, 1.866, 14.164], [6.773, 9.977, 12.71], [0.998, 4.698, 17.689], [8.94, 6.34, 11.774], [4.82, 10.741, 14.83], [2.009, 3.421, 14.027]]}, "run_times": ["melt and quench of 2 cells with the learned potential PET-MAD, 64 runs (171 atoms): 2,592 to 8,457 s each on 4 vCPUs (AMD EPYC, Intel Xeon).", "r²SCAN relaxation, 127 runs (171 atoms): 116 to 1,870 s each on 16 vCPUs (AMD EPYC, Intel Xeon).", "HSE06 single point, 4 runs (171 atoms): 499 to 594 s each on 16 vCPUs (AMD EPYC)."]}